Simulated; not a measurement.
{"material": "amorphous SiO₂/largely crystalline HfO₂ with an oxide layer of 75% W and 25% Nb", "family": "dipole layers between amorphous silica and largely crystalline hafnia", "design": {"dopant": "W", "codopant": "Nb", "share": 25}, "added_cations_1e14_per_cm2": {"Nb": 1.81, "W": 5.44}, "method": "Learned potentials made this structure. NEP89 quenched the two films, and PET-MAD relaxed them, and then, with every mass set to 25 u, melted the middle of the stack at 5000 K, held it at 3200 K for 4.5 ps, cooled it to 1400 K in 9 ps and then to 100 K, and relaxed it. r²SCAN at 500 eV (PAW, Γ point, dipole correction) then relaxed it for up to 12 steps, towards 0.12 eV/Å. Atoms tagged 0 stayed where the potentials put them, and those tagged 2 moved as one body. The undoped stacks' and crystalline oxides' values were calculated beforehand in the DFT code, with the same PAW files. A threshold shift is the vacuum step of a blank, which is the same stack with a layer of HfO₂, less this stack's.", "check_against_measurements": "This method missed its check: for six elements, differences between mean shifts were 0.32 V off, where 0.25 was allowed and predicting no change gives 0.44. That supports a large change's direction, and not its size. The other quantities are unchecked. No measured shift was compared for Nb. No measured shift was compared for W.", "limits": "There is no silicon channel, gate metal or fixed charge, and the layer was put at the interface by hand. The potentials have no explicit long-range electrostatics. PET-MAD's energies favour large dipoles more than r²SCAN's do, so it probably exaggerates differences between layers. The slab's free faces can set its gap. The melt's height is fixed by an assumed volume for each oxide, which the added thickness mostly repeats.", "note": "This is one small glass. Its step scatters from glass to glass by 0.6 to 1.2 V, depending on the layer, so only the mean of many is a prediction. A state's shares are as the DFT code divides it among the atoms, and another division would give other shares.", "zero_of_the_shifts": "The blank only adds HfO₂ to HfO₂, which should shift nothing, yet its vacuum step lies 0.26 ± 0.05 V from that of the stack with no layer, for an unknown cause. So the zero of these shifts is unsure by about that much, and those from the blank were mostly more negative than the measured ones. This layer's mean shift is negative from the blank and positive from the stack with no layer, so the calculation doesn't show which way it moves a threshold.", "threshold_shift_of_all_cells_V": {"mean": -0.154, "standard_error": 0.077, "cells": 127, "mean_from_the_stack_with_no_layer": 0.11}, "r2SCAN": {"vacuum_step_hafnia_less_silica_eV": 0.706, "slab_gap_eV": 1.97, "highest_filled_state_shares": {"O": 0.94, "Si": 0.0, "Hf": 0.06, "Nb": 0.0, "W": 0.0}, "lowest_empty_state_shares": {"O": 0.33, "Si": 0.0, "Hf": 0.04, "Nb": 0.56, "W": 0.07}, "threshold_shift_V": -2.057, "largest_force_left_eV_per_angstrom": 0.911, "dopants": {"Nb": {"effective_coordination_number": 5.12, "oxygen_bond_angstrom": 1.96, "share_of_its_oxygens_on_Si": 0.0, "share_of_its_oxygens_on_Hf": 0.83}, "W": {"effective_coordination_number": 3.87, "oxygen_bond_angstrom": 1.784, "share_of_its_oxygens_on_Si": 0.16, "share_of_its_oxygens_on_Hf": 0.4}}, "Si_O_Si_bridges": 46, "oxygens_on_one_Si": 4, "O_O_bonds": 0}, "structure_from_the_learned_potentials": {"cell_angstrom": [10.5, 10.5, 30.0], "elements": "O O O O Si O O Si O Si O Si O O O O O Si Si O O Si Si Si O Si O O O Si O O O Si Si O O O Si O Si O O Si O Si O O Si O O O O O Si O O O O O O Si O Si Si O O O Si O O Si O O Hf O O O O O Hf O Hf Hf O O O Hf Hf O Hf Hf O O Hf Hf O O O O O O O O O Hf O O Hf Hf O O O O O O O Hf O O O Hf Hf Hf O Hf Hf O O O Hf O O O Hf O O O Hf O Hf O Hf O Nb W O O W O O O O O O W O O O O O W W O O W O O O O O O Nb O O", "tags": "1110101011001110101010100111111101010000011100000000000110011100111100011122121222121121222221111111221212212122121121211121112222122112211121221111111111111111111111111111111", "positions_angstrom": [[2.757, 4.502, 11.155], [7.624, 7.998, 9.622], [5.833, 3.638, 19.092], [5.884, 2.443, 5.328], [0.604, 1.576, 11.308], [0.564, 1.267, 5.243], [7.097, 2.136, 11.758], [8.22, 1.629, 8.128], [9.017, 5.948, 8.845], [5.058, 7.142, 11.706], [4.979, 0.571, 7.093], [3.121, 4.092, 7.51], [3.424, 10.38, 14.227], [0.37, 9.028, 9.609], [8.893, 9.147, 11.487], [8.508, 2.124, 5.088], [8.501, 1.878, 9.655], [9.2, 8.319, 5.705], [1.576, 8.245, 8.847], [8.0, 7.351, 5.099], [5.656, 0.79, 9.81], [5.835, 0.018, 8.346], [8.011, 7.828, 11.185], [1.862, 1.843, 8.605], [3.276, 1.653, 5.459], [4.36, 7.955, 8.819], [8.357, 4.222, 10.769], [3.008, 5.019, 8.795], [0.4, 4.73, 10.201], [1.933, 5.289, 9.972], [9.776, 2.32, 11.885], [1.624, 6.844, 9.691], [7.012, 6.582, 7.376], [9.394, 5.343, 10.271], [3.934, 6.487, 5.998], [3.052, 8.855, 9.165], [9.583, 1.3, 7.325], [5.411, 6.386, 5.303], [4.66, 1.943, 6.278], [0.157, 7.94, 5.056], [6.974, 6.236, 5.775], [0.578, 0.046, 11.75], [3.093, 2.199, 9.621], [8.429, 2.646, 11.049], [1.915, 0.639, 7.513], [9.534, 1.0, 5.721], [1.792, 3.168, 7.642], [2.84, 7.321, 5.138], [8.152, 7.243, 8.336], [7.395, 0.229, 7.94], [2.162, 9.77, 5.252], [4.149, 7.168, 7.439], [7.429, 4.682, 5.456], [3.195, 5.057, 6.223], [1.643, 8.293, 5.635], [4.59, 2.496, 11.61], [4.722, 7.03, 10.129], [9.048, 9.944, 5.454], [7.467, 2.858, 7.37], [9.065, 6.566, 11.337], [6.605, 7.616, 11.949], [5.731, 1.398, 11.319], [4.41, 3.12, 7.367], [1.981, 0.748, 5.868], [3.115, 2.893, 11.119], [0.655, 1.651, 9.675], [5.554, 8.975, 8.548], [1.92, 2.212, 11.968], [7.337, 3.072, 5.762], [9.196, 7.953, 7.308], [1.437, 8.235, 7.232], [0.004, 9.182, 11.19], [5.366, 0.88, 20.037], [2.708, 8.284, 19.117], [2.289, 0.448, 24.516], [0.536, 6.846, 24.94], [0.057, 0.388, 20.113], [2.292, 9.694, 22.932], [7.177, 3.22, 21.327], [5.79, 9.702, 22.929], [9.288, 0.449, 24.514], [5.789, 7.174, 23.129], [9.424, 9.526, 20.766], [5.789, 0.451, 24.513], [7.534, 1.497, 17.802], [2.707, 5.78, 15.142], [5.789, 1.924, 23.123], [0.42, 2.086, 19.241], [7.54, 8.288, 23.412], [7.54, 4.406, 24.886], [5.789, 5.701, 24.517], [0.541, 3.034, 23.414], [4.04, 4.405, 24.889], [0.492, 3.202, 21.27], [5.625, 4.647, 20.844], [7.071, 1.966, 19.784], [4.116, 8.43, 21.312], [3.575, 3.469, 13.902], [6.287, 8.745, 18.964], [0.569, 8.341, 21.316], [0.539, 4.404, 24.886], [9.29, 7.17, 23.12], [7.736, 0.249, 20.662], [7.542, 6.848, 24.939], [7.476, 8.294, 21.223], [7.54, 3.038, 23.412], [2.289, 7.167, 23.126], [3.523, 4.593, 17.676], [4.038, 8.286, 23.416], [9.597, 4.65, 20.626], [7.54, 9.656, 24.887], [0.538, 9.653, 24.883], [2.304, 2.362, 19.563], [2.289, 1.917, 23.125], [1.295, 6.896, 17.385], [4.585, 7.044, 17.08], [4.037, 6.847, 24.944], [10.148, 3.928, 14.912], [9.29, 1.92, 23.125], [7.725, 5.711, 21.007], [1.233, 3.412, 15.776], [5.409, 5.067, 17.603], [4.039, 3.037, 23.414], [2.328, 7.296, 20.878], [4.136, 3.35, 21.35], [2.332, 4.033, 20.654], [2.289, 5.697, 24.518], [5.789, 4.452, 22.931], [4.038, 1.597, 24.94], [4.04, 9.655, 24.889], [9.549, 7.044, 17.353], [7.538, 1.598, 24.938], [9.287, 9.697, 22.929], [0.186, 0.346, 14.646], [5.77, 9.691, 20.794], [9.29, 4.447, 22.928], [0.539, 1.595, 24.944], [0.935, 5.74, 20.795], [1.675, 4.846, 17.107], [0.173, 1.167, 17.358], [9.289, 5.7, 24.512], [9.91, 5.376, 16.196], [0.54, 8.283, 23.411], [2.291, 4.446, 22.933], [2.962, 8.059, 17.379], [4.044, 5.071, 14.224], [2.015, 9.507, 16.474], [8.731, 2.514, 15.112], [6.081, 8.666, 17.092], [8.815, 7.488, 13.91], [5.541, 8.642, 14.895], [0.678, 7.986, 12.064], [9.73, 8.937, 16.573], [0.807, 4.224, 18.733], [0.028, 5.166, 13.363], [4.761, 9.569, 13.599], [5.909, 6.155, 19.288], [5.667, 0.182, 12.426], [4.717, 5.853, 12.605], [4.442, 9.479, 17.221], [4.119, 8.325, 12.385], [10.416, 7.018, 13.481], [7.298, 2.371, 16.263], [7.082, 4.041, 16.82], [7.121, 9.868, 16.486], [0.382, 10.276, 16.244], [0.865, 7.593, 14.781], [9.084, 8.303, 19.124], [3.592, 5.714, 20.568], [7.404, 7.171, 17.235], [9.054, 3.001, 19.55], [9.04, 5.869, 18.938], [7.577, 7.051, 19.678], [5.331, 5.02, 15.425], [5.897, 1.833, 15.43]]}, "structure_after_r2SCAN": {"cell_angstrom": [10.5, 10.5, 30.0], "elements": "O O O O Si O O Si O Si O Si O O O O O Si Si O O Si Si Si O Si O O O Si O O O Si Si O O O Si O Si O O Si O Si O O Si O O O O O Si O O O O O O Si O Si Si O O O Si O O Si O O Hf O O O O O Hf O Hf Hf O O O Hf Hf O Hf Hf O O Hf Hf O O O O O O O O O Hf O O Hf Hf O O O O O O O Hf O O O Hf Hf Hf O Hf Hf O O O Hf O O O Hf O O O Hf O Hf O Hf O Nb W O O W O O O O O O W O O O O O W W O O W O O O O O O Nb O O", "tags": "1110101011001110101010100111111101010000011100000000000110011100111100011122121222121121222221111111221212212122121121211121112222122112211121221111111111111111111111111111111", "positions_angstrom": [[2.823, 4.562, 11.149], [7.731, 8.082, 9.602], [6.855, 3.469, 19.27], [5.884, 2.443, 5.328], [0.654, 1.561, 11.331], [0.564, 1.267, 5.243], [7.096, 2.183, 11.712], [8.22, 1.629, 8.128], [8.988, 5.932, 8.855], [5.172, 7.204, 11.66], [4.979, 0.571, 7.093], [3.121, 4.092, 7.51], [3.212, 10.473, 13.968], [0.477, 9.043, 9.69], [9.03, 9.195, 11.526], [8.508, 2.124, 5.088], [8.525, 1.933, 9.631], [9.2, 8.319, 5.705], [1.63, 8.267, 8.856], [8.0, 7.351, 5.099], [5.645, 0.839, 9.772], [5.835, 0.018, 8.346], [8.109, 7.922, 11.173], [1.862, 1.843, 8.605], [3.276, 1.653, 5.459], [4.416, 7.935, 8.82], [8.441, 4.235, 10.839], [3.018, 5.021, 8.785], [0.435, 4.777, 10.204], [1.969, 5.321, 9.979], [9.783, 2.225, 11.878], [1.681, 6.869, 9.693], [7.012, 6.582, 7.376], [9.42, 5.378, 10.292], [3.934, 6.487, 5.998], [3.118, 8.861, 9.15], [9.583, 1.3, 7.325], [5.411, 6.386, 5.303], [4.66, 1.943, 6.278], [0.157, 7.94, 5.056], [6.974, 6.236, 5.775], [0.768, 0.041, 11.812], [3.09, 2.231, 9.615], [8.464, 2.649, 11.055], [1.915, 0.639, 7.513], [9.534, 1.0, 5.721], [1.792, 3.168, 7.642], [2.84, 7.321, 5.138], [8.152, 7.243, 8.336], [7.395, 0.229, 7.94], [2.162, 9.77, 5.252], [4.149, 7.168, 7.439], [7.429, 4.682, 5.456], [3.195, 5.057, 6.223], [1.643, 8.293, 5.635], [4.592, 2.544, 11.604], [4.848, 6.976, 10.074], [9.048, 9.944, 5.454], [7.467, 2.858, 7.37], [9.114, 6.62, 11.324], [6.673, 7.811, 11.889], [5.732, 1.439, 11.295], [4.41, 3.12, 7.367], [1.981, 0.748, 5.868], [3.132, 2.948, 11.103], [0.683, 1.618, 9.692], [5.599, 8.967, 8.525], [1.921, 2.323, 11.972], [7.337, 3.072, 5.762], [9.196, 7.953, 7.308], [1.437, 8.235, 7.232], [0.148, 9.171, 11.294], [6.323, 0.697, 20.286], [3.544, 7.89, 19.192], [3.244, 0.173, 24.739], [1.491, 6.572, 25.163], [0.976, 0.059, 20.146], [3.247, 9.42, 23.155], [8.153, 2.948, 21.52], [6.745, 9.427, 23.152], [10.243, 0.175, 24.737], [6.744, 6.9, 23.352], [10.373, 9.273, 20.987], [6.744, 0.177, 24.736], [8.272, 1.105, 17.888], [3.653, 6.068, 15.508], [6.744, 1.65, 23.346], [1.389, 1.827, 19.425], [8.495, 8.014, 23.635], [8.495, 4.132, 25.108], [6.744, 5.427, 24.74], [1.496, 2.76, 23.637], [4.995, 4.131, 25.112], [1.406, 2.904, 21.457], [6.559, 4.388, 21.068], [8.049, 1.721, 19.947], [5.042, 8.178, 21.496], [4.56, 3.668, 14.339], [7.336, 8.638, 19.286], [1.528, 8.085, 21.527], [1.494, 4.13, 25.108], [10.245, 6.895, 23.342], [8.697, 0.029, 20.88], [8.497, 6.574, 25.162], [8.414, 8.051, 21.48], [8.495, 2.764, 23.634], [3.244, 6.893, 23.349], [4.521, 4.441, 17.643], [4.993, 8.012, 23.639], [10.484, 4.353, 20.9], [8.494, 9.382, 25.11], [1.493, 9.379, 25.106], [3.26, 2.084, 19.823], [3.244, 1.643, 23.348], [2.079, 6.603, 17.574], [5.596, 6.862, 17.291], [4.992, 6.573, 25.167], [10.733, 3.837, 15.113], [10.245, 1.646, 23.348], [8.62, 5.435, 21.296], [2.009, 3.469, 15.635], [6.403, 4.89, 17.795], [4.994, 2.763, 23.637], [3.266, 7.038, 21.072], [5.091, 3.084, 21.568], [3.267, 3.752, 20.904], [3.244, 5.423, 24.741], [6.744, 4.178, 23.154], [4.994, 1.323, 25.163], [4.996, 9.381, 25.112], [10.463, 6.802, 17.674], [8.493, 1.324, 25.161], [10.242, 9.423, 23.152], [0.65, -0.051, 14.887], [6.712, 9.521, 21.074], [10.245, 4.172, 23.151], [1.494, 1.321, 25.166], [1.837, 5.437, 20.985], [2.6, 4.61, 17.182], [1.239, 0.976, 17.461], [10.244, 5.426, 24.735], [10.51, 5.117, 16.512], [1.495, 8.009, 23.634], [3.246, 4.172, 23.156], [3.818, 7.755, 17.446], [4.934, 5.323, 14.473], [2.866, 9.114, 16.455], [9.524, 2.237, 15.306], [6.891, 8.345, 17.544], [8.93, 7.415, 13.981], [5.27, 8.701, 14.67], [0.772, 7.975, 12.208], [10.56, 8.811, 17.088], [1.838, 3.889, 18.775], [0.15, 5.111, 13.515], [4.567, 9.62, 13.397], [6.77, 5.96, 19.588], [5.666, 0.215, 12.354], [5.061, 5.937, 12.637], [5.264, 9.203, 17.564], [4.062, 8.32, 12.14], [10.538, 6.953, 13.63], [8.013, 1.895, 16.302], [7.522, 3.551, 16.726], [7.784, 9.243, 16.384], [1.222, 9.999, 16.441], [0.961, 7.358, 15.026], [10.012, 7.995, 19.423], [4.501, 5.428, 20.753], [8.243, 6.797, 17.672], [10.008, 2.734, 19.702], [9.98, 5.591, 19.251], [8.496, 6.767, 19.974], [6.411, 5.412, 15.426], [6.751, 1.194, 15.381]]}, "run_times": ["melt and quench of 2 cells with the learned potential PET-MAD, 64 runs (175 atoms): 2,221 to 6,387 s each on 4 vCPUs (AMD EPYC, Intel Xeon).", "r²SCAN relaxation, 128 runs (175 atoms): 112 to 1,471 s each on 16 vCPUs (AMD EPYC, Intel Xeon).", "HSE06 single point, 4 runs (175 atoms): 628 to 1,194 s each on 16 vCPUs (AMD EPYC, Intel Xeon)."]}